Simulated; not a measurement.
{"film": "amorphous In–Ga oxide (In:Ga = 2:1)", "defect": "an oxygen vacancy", "series": "Oxygen vacancies in amorphous In–Ga oxide (In:Ga = 2:1), from site to site", "method": "Plane-wave PAW DFT in our DFT code, at the one k-point (¼, ¼, ¼) and at the film's own fixed lattice. r²SCAN found the structures, with the middle of a smooth cutoff at 330 eV in the searches and then at 540 eV. HSE06, DD-PBE0 and HISS are single points at those structures, at 510 eV. DD-PBE0 has 1/ε∞ = 0.259 of exact exchange, by the film's calculated ε∞, and HISS is a double range-separated hybrid. An even number of electrons was relaxed without spin, and then tested for a lower magnetic state in r²SCAN, but in the hybrids only at saddles with a narrow gap. \"HSE06, relaxed\" is no single point, but has each structure converged again in HSE06. At each charge DFT relaxed starting structures about the site, and for a full shell that stayed there a learned potential proposed more. The lowest form at the site was taken, which needn't be the lowest in the cell. Where hops were searched, it then settled, step by step, into any lower minimum that it reaches with its electrons kept, either over less than 0.2 eV or, if that minimum is no hop away, by a way no higher than its lowest hop. Values are for the settled form unless they say otherwise. A vacancy lies at that O site of the perfect film which is left over when all O are matched to those by the least movement, so it can move while trapped electrons stay on some of the same metals. An ionised one often settles at another site, and its main level then includes that move. Annealing, which wasn't done, would let an ionised one find lower sites and the glass close up further about it, and so raise its levels. A formation energy has the Fermi level at the conduction edge, counts O from ½O₂ and H from ½H₂ at rest, and has Kumagai and Oba's correction for a charge's images. A level (q/q′) is the Fermi level at which those charges tie. Levels are counted from the same method's conduction edge in the perfect cell, with its atoms at rest, so a negative one is in the gap and a positive one in the band. That edge is at Γ, from a 2×2×2 mesh. Electrons that spread over more than a quarter of the atoms are the band's, and give no value. Atoms' shares and charges, lengths and harmonic wavenumbers are r²SCAN's. A free energy adds the ideal gas and three modes for each atom that comes or goes, and no other change in the film's vibrations or edges. To see whether the glass itself had relaxed, each full shell's form was undone, with any missing O put back in the best of up to 25 holes. A form one hop away wasn't, and may include such a gain. It's the end of one of the lowest few hops, and others may end lower. In, Ga and Zn count as bonded to O within 2.65, 2.35 and 2.5 Å, and to H within 2.45, 2.2 and 2.25. A bond to O is broken or made if it passes that by 0.15 Å on both sides. Coordinates are in Å from the O, the vacant site, the H or the middle of two H.", "film's_making": "The film is modelled by 8 cubic, periodic and stoichiometric cells of 180 atoms, with no surface and no hydrogen of their own. A learned potential cooled each from a melt, at 10 K/ps from 1,900 to 700 K, at no pressure. r²SCAN relaxed the cells to zero pressure, though a cube keeps a shear stress of about 1 GPa, and aged them: it put a vacancy (neutral, and +2) or a proton at each O, or a hydride beside each metal atom, relaxed, undid that and relaxed again, and kept any form that was over 0.04 eV lower with no O–O or metal–metal bond. A wider search can still find lower ones. A sputtered or ALD film isn't made so, and its structure may differ.", "known_errors": "At 34 sites r²SCAN's search was repeated with twice the effort and another seed. Of their 60 forms, 49 kept their energy within 0.05 eV. Seven came out lower, by up to 0.4 eV (about 30% of r²SCAN's gap), and four higher, by up to 0.75. Forms in five compositions were relaxed again in cells eight times as large, in r²SCAN at the lower cutoff and with no new search. Some bare vacancies then gave their electrons to the band, and fell by 0.4 to 1.5 eV (30% of r²SCAN's gap or more), so the small cell can hold forms that a film wouldn't. They were all three neutral ones whose filled level lay within 0.3 eV of the conduction edge, three of 13 from there to 0.7, and seven of nine at +1 within 0.6, but none of 13 deeper forms. With electrons kept at the defect, 39 levels moved by 0.05 eV (root mean square; 4% of that gap), and 81 formation energies by 0.06, but 20 others, in which more than five atoms move over 0.5 Å, by 0.18 (15%). At the same structures, 16 r²SCAN levels differed in VASP by 0.04 eV, and 40 formation energies by 0.07 (root mean squares; 3 and 5% of the gap). From each method's conduction edge, 29 levels lay on average 0.57 eV higher in r²SCAN than in the RPA with G₀W₀'s edge, and 0.40 higher in HSE06 (19 and 14% of G₀W₀'s gap). DD-PBE0's and HISS's differed from the RPA's by 2 and 5% of it (root mean squares), though their gaps are 17% wider. Where the ionised vacancy barely stays at its site, how far it settles depends on the search. ", "lab_check": "We found no measured thermodynamic level or formation energy of this defect in an amorphous film, so those and their trends with composition are unchecked. In crystalline ZnO, each method makes the vacancy deep, with no stable +1 charge, as is observed. Its filled level's depth there was 32% (1.0 eV) less than its absorption peak's energy in HSE06, which misses our bar of 0.8 eV, and 9 to 11% less in DD-PBE0 and HISS. With no bar set, 53 neutral vacancies' filled levels in amorphous InGaZnO₄ were compared with the mean optical depths of states in two sorts of transistor, which were put down to vacancies only by comparison with DFT. On average HSE06's were 17 and 31% too shallow, DD-PBE0's 36 and 13% too deep, and HISS's within 15%. HSE06's gap of amorphous InGaZnO₄ is 21% under measured ones, and DD-PBE0's and HISS's are 8 to 9% over.", "cell": {"atoms": "In48 Ga24 O108", "side_Å": 13.21, "film's_density_g/cm³": 6.44}, "site": "cell 7, site 147 (In2Ga), an O that was chosen at random, apart from its cell's others", "that_O_in_the_perfect_film": {"its_metals_(and_how_many_O_each_has)": "Ga at 1.83 Å (4 O), In at 2.08 Å (6 O), In at 2.20 Å (6 O)", "Bader_charge_e": -1.3, "electron's_potential_energy_over_the_mean_at_O_eV": 0.18, "atoms_within_3.5_Å_xyz": "O 0.00 0.00 0.00; Ga -0.92 1.36 0.81; In 0.09 0.36 -2.05; In 1.33 -1.20 1.27; O -1.48 0.09 2.18; O -0.59 -2.50 1.15; O -0.56 2.34 -1.51; O 1.67 -2.28 -0.53; O 2.28 1.07 -1.44; O 0.39 2.66 1.11; O -0.68 -1.55 -2.43; O 1.96 0.57 2.27; In -0.36 -2.92 -0.89; Ga -2.14 -1.57 1.58; In 2.46 1.92 0.72; O -3.28 -0.84 0.27; O -2.56 2.17 0.72"}, "cell's_gap_eV": {"r²SCAN": 1.38, "HSE06": 2.38, "DD-PBE0": 3.15, "HISS": 3.3, "HSE06, relaxed": 2.45}, "calculated_static_permittivity_in_the_correction": 14.8, "charges": [{"charge": "+2", "starting_structures": "28, of which 12 went to another place or bonding", "has_settled_at_another_O_site": {"its_metals_(and_how_many_O_each_has)": "Ga at 1.89 Å (5 O), In at 2.15 Å (6 O), In at 2.18 Å (6 O)", "Bader_charge_e": -1.32, "electron's_potential_energy_over_the_mean_at_O_eV": 0.41}, "from_the_chosen_site_Å": 2.84, "film's_change": {"furthest_move": "O by 2.86 Å", "move_over_0.5_Å": "11 O and 2 In", "bonds_broken": "6 In–O and 2 Ga–O", "bonds_made": "8 In–O and 2 Ga–O"}, "atoms_within_3.5_Å_xyz": "O -0.94 -1.02 -1.11; O 0.81 1.42 -0.95; Ga -1.12 0.79 -1.47; In 0.77 -2.11 -0.54; In 1.08 1.95 1.09; Ga -0.38 -1.12 2.46; O 0.89 0.27 2.59; O -2.20 1.65 -0.23; O 0.59 -2.34 1.51; O -1.94 -0.27 2.11; In 2.67 0.30 -1.41; O 2.80 -1.36 0.10; O 1.59 -1.42 -2.37; O -0.72 2.37 2.08; Ga -2.43 1.45 1.58; O 3.00 1.21 0.89", "formation_energy_eV": {"r²SCAN": 1.32, "HSE06": 1.31, "DD-PBE0": 1.99, "HISS": 2.09, "HSE06, relaxed": 1.41}, "of_which_the_images'_correction_in_r²SCAN_eV": 0.25, "formation_energy_at_the_chosen_site,_before_it_settles_eV": {"r²SCAN": 2.23, "HSE06": 2.18, "DD-PBE0": 2.87, "HISS": 3.04}}, {"charge": "+1", "starting_structures": "3, of which 3 gave electrons to the conduction band", "no_form": "r²SCAN found none here, and the hybrids weren't tried."}, {"charge": "0", "starting_structures": "38, of which 9 gave electrons to the conduction band", "trapped_electrons": {"of_the_highest_filled_level": "Ga with 3 O has 21% (and gains 0.65 e), In with 5 O has 16% (and gains 0.50 e)", "closest_of_those_metals": "Ga–In at 2.72 Å, against 3.20 in the perfect film"}, "film's_change": {"furthest_move": "O by 0.54 Å", "move_over_0.5_Å": "1 O", "bonds_broken": "1 In–O", "bonds_made": "2 In–O"}, "atoms_within_3.5_Å_xyz": "Ga -0.93 1.23 0.65; In -0.07 0.44 -1.81; In 1.51 -1.26 1.38; O -1.45 -0.02 2.02; O -0.40 -2.32 1.00; O 2.24 1.05 -1.30; O 1.81 -2.06 -0.57; O 0.34 2.63 1.00; O -0.73 -1.50 -2.39; O 1.87 0.58 2.23; In -0.14 -2.84 -0.97; Ga -2.17 -1.70 1.31; O -0.25 2.59 -1.89; In 2.45 1.96 0.74; O -3.28 -0.69 0.14; O -2.53 2.20 0.73", "trapped_electrons'_Kohn–Sham_level_eV": {"r²SCAN": -0.66, "HSE06": -1.23, "DD-PBE0": -1.96, "HISS": -1.8, "HSE06, relaxed": -1.33}, "formation_energy_eV": {"r²SCAN": 3.75, "HSE06": 3.47, "DD-PBE0": 3.5, "HISS": 3.88, "HSE06, relaxed": 3.43}}], "level_(+2/0)_from_the_conduction_edge_eV": {"r²SCAN": 1.22, "HSE06": 1.08, "DD-PBE0": 0.76, "HISS": 0.9, "HSE06, relaxed": 1.01}, "stable_charge_at_the_conduction_edge,_before_any_hop": {"r²SCAN": "+2", "HSE06": "+2", "DD-PBE0": "+2", "HISS": "+2", "HSE06, relaxed": "+2"}, "those_methods_agree_on_it": true, "levels_with_every_charge_at_the_chosen_site_eV": {"(+2/0)": {"r²SCAN": 0.76, "HSE06": 0.65, "DD-PBE0": 0.32, "HISS": 0.42}}, "notes": ["At charge +2, a plain relaxation, as the O left it, took the vacancy to another site, and lower than its form at the chosen site settled, so it settled from there instead."], "note_on_the_runs": "A run of rough relaxations has up to four, with the time of all and the steps of the longest.", "run_times": ["rough r²SCAN relaxations of a search, in our DFT code, 42 runs (179 to 180 atoms): 63 to 880 s each on 8 vCPUs (AMD EPYC, Intel Xeon).", "relaxations with a learned potential, and not DFT, 2 runs (179 atoms): 8 to 11 s each on one shared H100.", "r²SCAN relaxation and single point, in our DFT code, 4 runs (179 to 180 atoms): 219 to 548 s each on 8 vCPUs (AMD EPYC, Intel Xeon).", "single points in HSE06, DD-PBE0, HISS, with the search for lower states, in our DFT code, 2 runs (179 atoms): 39 to 42 s each on one H100.", "HSE06 relaxation and single point, in our DFT code, 2 runs (179 atoms): 23 to 30 s each on one H100.", "rough r²SCAN relaxations of a search, in our DFT code, 7 runs (180 atoms): 166 to 934 s each on 4 vCPUs (AMD EPYC, Intel Xeon).", "single points in HSE06, DD-PBE0, HISS, with the search for lower states, in our DFT code (179 atoms): 864 s on 16 vCPUs (AMD EPYC).", "HSE06 relaxation and single point, in our DFT code (179 atoms): 1,230 s on 16 vCPUs (Intel Xeon).", "the molecule O₂ in each method, in our DFT code (2 atoms): 82 s on one H200.", "r²SCAN force constants by finite differences, in our DFT code (180 atoms): 208 s on 8 vCPUs (AMD EPYC).", "rough r²SCAN relaxations of a search, in our DFT code (180 atoms): 7 s on one H200.", "r²SCAN relaxation and single point, in our DFT code (180 atoms): 15 s on one H200.", "single points in HSE06, DD-PBE0, HISS, with the search for lower states, in our DFT code (180 atoms): 40 s on one H200.", "HSE06 relaxation and single point, in our DFT code (180 atoms): 25 s on one H200.", "single points in r²SCAN, HSE06, DD-PBE0, HISS, with the search for lower states, in our DFT code (180 atoms): 129 s on one H200.", "single points in HSE06, with the search for lower states, in our DFT code (180 atoms): 40 s on one H200."]}